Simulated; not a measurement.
{"formula": "Zr6CoGa2", "space_group": "P-62m", "property": "orbital make-up of the electronic states", "method": {"name": "r²SCAN, with Löwdin's projections of the states", "program": "our DFT code", "known_error": "In our tests on 61 crystals, our DFT code and VASP agreed within 0.05 eV on a centre and 1 point on a share nine times in ten, but another choice of orbitals often changes a share by 10 to 60% of itself, and typically moves a centre by 0.1 eV, or by 0.3 for an early metal's d and 0.7 for a metal's p."}, "notes": ["Our DFT code projects the states on free atoms' orbitals, made orthogonal by Löwdin's method, and our own script averages over energy, so counts and shares are approximate.", "A shell's centre is the mean energy of the middle 80% of its filled states, over all its element's atoms, and its marks are the means around their 10% and 90% points. Its count includes its share of the bonds, so a formally empty shell has one too.", "Energies are from the Fermi level, and states are counted down to −12 eV, or −17 for Zr 4d, Ga 4s and Ga 4p. A shell may have gaps between its marks, so its centre is a mean and needn't be a level. Weight in a distant band can pull a mark far out, and the centre too.", "Densities of states are of both spins, and are converged to about 5%, except beside narrow peaks and in dips. Those at the Fermi level are averaged over about 0.1 eV, so beside a steep edge they take in its tail.", "The rest of the states lies in shells that aren't named, such as most elements' outer s, or in no orbital, as between the atoms. Most metals' empty p shells aren't projected on, so their neighbours' counts and shares take in part of that weight.", "The remaining notes are on the crystal's structure and ground state.", "r²SCAN puts the magnetic metals Cr, Fe and Co too low in energy beside many of their compounds, so one that has been made can seem unstable, most of all where that element is among its competing phases."], "caution": "The crystal's structure or ground state is in some doubt; see the notes after the results.", "structure": {"cell": {"a": 7.829, "c": 3.363}, "sites": [["Zr", "3f", 0.4049, 0, 0], ["Zr", "3g", 0.7523, 0, 0.5], ["Co", "1a", 0, 0, 0], ["Ga", "2d", "1/3", "2/3", 0.5]], "relaxed_in": "r²SCAN", "starting_structure": "a calculated one from the Materials Project"}, "values": {"filled_shells": {"Zr 4d": {"electrons_per_atom": 3.0, "centre_eV": -1.53, "lower_mark_eV": -3.7, "upper_mark_eV": -0.3}, "Co 3d": {"electrons_per_atom": 7.9, "centre_eV": -2.08, "lower_mark_eV": -2.9, "upper_mark_eV": -1.0}, "Ga 4s": {"electrons_per_atom": 1.2, "centre_eV": -6.37, "lower_mark_eV": -7.5, "upper_mark_eV": -3.3}, "Ga 4p": {"electrons_per_atom": 2.4, "centre_eV": -2.01, "lower_mark_eV": -4.2, "upper_mark_eV": -0.5}}, "states_at_the_fermi_level_per_eV_per_atom": 0.95, "mean_states_per_eV_per_atom_in_ranges_from_the_fermi_level": {"−1.5 to 0 eV": 1.13, "−0.3 to 0 eV": 0.97, "0 to 0.3 eV": 0.93, "0 to 1.5 eV": 0.73}, "shares_at_the_fermi_level_percent": {"Zr 4d": 73, "Ga 4p": 7, "Co 3d": 7, "Ga 4s": 1, "the rest": 12}, "states_at_the_fermi_level_per_eV_per_atom_of_its_element": {"Zr 4d": 1.05, "Co 3d": 0.56, "Ga 4s": 0.023, "Ga 4p": 0.31}}, "ground_state": {"method": "r²SCAN", "program": "our DFT code", "energy_above_hull_meV_per_atom": 11, "magnetic_order": "ferromagnetic", "kind_of_order_is_decided_in_this_method": false}, "notes_on_the_results": {"notes": ["Within 1.5 eV of the Fermi level the density of states, per eV and atom and averaged over about 0.1 eV, is highest (1.36) at −0.40 eV. It stays above half of that from −1.53 to +0.97 eV. Within 1.5 eV of the Fermi level it is lowest (0.64) at +1.20 eV.", "The remaining notes are on the crystal's structure and ground state.", "The magnetic order is undecided, since the lowest states are too close to rank with confidence. DFT often gives a metal weak moments that the real one lacks, so this one's may not be real."]}, "run_times": {"this_property": ["Our DFT code, r²SCAN single point with density of states, 2 runs (9 atoms, 2,000-point k-mesh for the density of states, spin-polarised): 80 s (1,024 k-points) and 2.0 min (396 k-points) on 16 vCPUs (AMD EPYC)."]}}